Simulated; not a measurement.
{"formula": "HfNi2Pt", "space_group": "Cmcm", "property": "optical response and colour of a metal", "method": {"name": "r²SCAN", "program": "dft", "known_error": "In our tests on 21 metals, its reflectance near 633 nm missed the measured one by 4 percentage points in the median, but by 19 to 28 in copper, TiN and AuAl₂, and in an earlier test by 38 in VN."}, "notes": ["The spectrum is that of independent particles, without local fields or spin–orbit coupling. The free electrons' damping isn't calculated, but taken as 0.1 eV. The transitions between bands are smeared by 0.1 eV, and their lifetimes, which would smooth peaks and dips, are left out.", "A reflectance is a flat surface's at normal incidence, and the colour is that of its mirror reflection in daylight. They and ε are means over polarisations. The film is free-standing and has that mean ε, and the sunlight is AM1.5G. The sphere is far smaller than the wavelength, and a value for a range is a mean over photon energy.", "The lowest plasmon is taken as the first energy at which ε₁ rises through zero with an ε₂ under 2, or under 5 if that zero is sharp. The strongest peak of energy loss can lie far higher. Over 8 eV ε₁ often grazes zero, so the plasmon can be many eV wide, and another zero could have counted. Its energy hasn't been tested against measurement."], "values": {"unscreened_plasma_energy_of_free_electrons_eV": 2.43, "least_unscreened_plasma_energy_over_polarisations_eV": 2.05, "polarisation_of_plasmon_and_onset": "along c", "lowest_plasmon_eV": 14.65, "interband_onset_eV": null, "reflectance_percent": {"450 nm": 58, "550 nm": 59, "633 nm": 59, "650 nm": 59}, "permittivity_at_633_nm": {"ε1": 6.5, "ε2": 31}, "interband_ε2": {"0.5 eV": 24, "0.75 eV": 25, "1 eV": 27, "1.25 eV": 42, "1.5 eV": 40, "2 eV": 31, "3 eV": 20, "5 eV": 10}, "colour_CIELAB": {"L*": 81, "a*": 0, "b*": 1, "C*": 1}, "sunlight_absorbed_by_an_opaque_piece_percent": 41, "daylight_through_a_10_nm_film_percent": 15, "width_of_hyperbolic_range_eV": 0.0, "absorption_of_a_small_sphere_in_water_um2_per_um3": {"400 to 700 nm": 11, "700 to 1350 nm": 2.6}, "mean_interband_ε2_from_800_to_2500_nm": 32}, "structure": {"cell": {"a": 5.459, "b": 9.233, "c": 4.389}, "sites": [["Hf", "4c", 0, 0.1608, 0.25], ["Ni", "8g", 0.2406, 0.4208, 0.25], ["Pt", "4c", 0, 0.66, 0.25]], "relaxed_in": "r²SCAN", "starting_structure": "a guess, made by putting other elements into another crystal's structure, and relaxing or resizing it with learned potentials"}, "ground_state": {"method": "r²SCAN", "program": "dft", "energy_above_hull_meV_per_atom": 0, "magnetic_order": "none"}, "notes_on_the_results": {"notes": ["The free electrons' plasma energy is 2.43 eV (2.1 along a, 2.3 along b and 2.9 along c). The plasmon is given for light polarised along c, where the crystal conducts best. That polarisation's ε₁ first rises through zero at 0.42 eV, but with an ε₂ of 39 that is too damped to count as a plasmon. The lowest zero that is sharp, or has little loss, is the plasmon at 14.65 eV.", "Up to 8 eV, the mean ε₂ of the transitions between bands has a local peak of 43 at 1.4 eV. For light polarised along c, the ε₂ of the transitions between bands is already over 1 at 0.3 eV, the lowest energy that is looked at, so no onset is given. A clear window, in which it stays under 1 just above the plasmon, is looked for only where the plasmon lies under 5 eV.", "At 633 nm, by axis, ε is 13 + 35i along a, 14 + 27i along b and −7.0 + 32i along c. Depending on the polarisation, it reflects 58% along a, 54% along b and 65% along c, a contrast of 11 points.", "The absorption of a small sphere of it in water has no strong, clear peak between 0.5 and 5 eV, but rises to 50 μm² per μm³ by 5 eV. The sphere's plasmon needs ε₁ near −3.5 and a small ε₂.", "From 3.43 eV to 5.14 eV, ε₁ is negative for one polarisation and positive for another, and that is the widest of several such stretches. But to count as hyperbolic it has to be larger in size than ε₂ in both, and no such range is 0.05 eV wide. Within that stretch it comes nearest at 3.92 eV, where ε is −4.7 + 13i along a, −7.4 + 13i along b and 4.5 + 10i along c."]}, "run_times": {"this_property": ["r²SCAN single point with independent-particle optics (8 atoms, 576 k-points, 144-point k-mesh for the optics, 157 bands, k·p interpolation between the k-points): 3.9 min on 4 vCPUs (Intel Xeon)."]}}